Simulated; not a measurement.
{"formula": "Gd2V2O7", "space_group": "P-1", "property": "Mössbauer parameters", "of": {"nucleus": "155Gd"}, "method": {"name": "r²SCAN", "program": "dft", "known_error": "In our tests its isomer shifts missed 17 measured ones by 0.02 mm/s on average, of a range of 0.7."}, "notes": ["The parameters are for atoms at rest. Velocities are for the γ ray of 86.5 keV. They are calculated without the U, on the structure and in the magnetic order that r²SCAN+U gave. The coupling is eQVzz, for the ground level's tabulated quadrupole moment Q of +1270 mb (Stone, IAEA, INDC(NDS)-0833, 2021). A site's number counts its element's sites in the structure's order.", "The isomer shift is against a source in SmPd₃, from the density at the nucleus by a straight line that is fitted to the measured shifts of 17 sites. Thirteen of those sites are in closely related silicides, and none is in an oxide. In our tests on three metals, Vzz was 0.4 to 1.6 times the measured one.", "Spin–orbit coupling is left out, which can move the gradients at and beside Gd. In our tests it moved some heavy elements' by next to nothing, and Bi's in Bi₂Se₃ by over half.", "The gradients are those of the magnetic state, whose order, uneven filling of the orbitals or slight distortion can give a site a gradient or an asymmetry that the structure's symmetry forbids.", "Where the asymmetry is near 1, the signs and Vzz's axis say little.", "The remaining notes are on the crystal's structure and ground state.", "In our tests on oxides, the gap in r²SCAN with a U missed measured ones by 0.5 eV on average, and was about as often too wide as too narrow.", "r²SCAN+U can choose the wrong magnetic order, or give one to a crystal that really has none."], "caution": "The crystal's structure or ground state is in some doubt; see the notes after the results.", "structure": {"cell": {"a": 6.733, "b": 6.869, "c": 6.933, "alpha": 87.02, "beta": 63.43, "gamma": 85.34}, "sites": [["Gd", "2i", 0.2224, 0.4093, 0.2227], ["Gd", "2i", 0.2437, 0.8452, 0.828], ["V", "2i", 0.2242, 0.9274, 0.3469], ["V", "2i", 0.3111, 0.3368, 0.7076], ["O", "2i", 0.0195, 0.8854, 0.6382], ["O", "2i", 0.1408, 0.1819, 0.9313], ["O", "2i", 0.1528, 0.4633, 0.5912], ["O", "2i", 0.2327, 0.7594, 0.1743], ["O", "2i", 0.3791, 0.5154, 0.8524], ["O", "2i", 0.403, 0.1312, 0.236], ["O", "2i", 0.4451, 0.8099, 0.445]], "relaxed_in": "r²SCAN+U (U = 1 eV on V)", "starting_structure": "a calculated one from the Alexandria database"}, "values": {"sites": {"Gd1": {"isomer_shift_mm_per_s": 0.58, "quadrupole_coupling_mm_per_s": 9.38, "Vzz_1e21_V_per_m2": 21.3, "asymmetry": 0.96, "Vzz_axis": "at 84° to its shortest bond (to O)"}, "Gd2": {"isomer_shift_mm_per_s": 0.56, "quadrupole_coupling_mm_per_s": -9.73, "Vzz_1e21_V_per_m2": -22.1, "asymmetry": 0.79, "Vzz_axis": "at 19° to its shortest bond (to O)"}}, "mean_isomer_shift_mm_per_s": 0.57}, "ground_state": {"method": "r²SCAN+U", "program": "dft", "energy_above_hull_meV_per_atom": 80, "magnetic_order": "ferrimagnetic", "kind_of_order_is_decided_in_this_method": false}, "notes_on_the_results": {"notes": ["No hyperfine field is given, since in our tests at Eu and Gd its contact part was 3 to 8 times the whole measured field.", "The remaining notes are on the crystal's structure and ground state.", "Another structure of this formula, one from the Materials Project in space group Fd-3m, lies 18 meV per atom below the crystal.", "The magnetic order is undecided, since the lowest states are too close to rank with confidence.", "The gap depends on the order: in r²SCAN+U and on the same k-points, another state, with opposed spins and no net moment, has a gap that is 0.12 eV wider.", "The electrons with a U may settle in several states, and this is the lowest that a search found in this cell."]}, "run_times": {"this_property": ["r²SCAN single point, 2 runs (22 atoms, spin-polarised): 66 s (36 k-points) and 3.6 min (180 k-points) on 16 vCPUs (AMD EPYC).", "r²SCAN single point with electric field gradients (22 atoms, 180 k-points, spin-polarised): 2.8 min on 16 vCPUs (AMD EPYC).", "Together these used 2.0 vCPU-hours."]}}